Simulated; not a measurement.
{"formula": "Zr4AlPN2", "space_group": "P-6m2", "property": "orbital make-up of the electronic states", "method": {"name": "r²SCAN, with Löwdin's projections of the states", "program": "our DFT code", "known_error": "In our tests on 61 crystals, our DFT code and VASP agreed within 0.05 eV on a centre and 1 point on a share nine times in ten, but another choice of orbitals often changes a share by 10 to 60% of itself, and typically moves a centre by 0.1 eV, or by 0.3 for an early metal's d and 0.7 for a metal's p."}, "notes": ["Our DFT code projects the states on free atoms' orbitals, made orthogonal by Löwdin's method, and our own script averages over energy, so counts and shares are approximate.", "A shell's centre is the mean energy of the middle 80% of its filled states, over all its element's atoms, and its marks are the means around their 10% and 90% points. Its count includes its share of the bonds, so a formally empty shell has one too.", "What a shell has below the lowest energy that is counted, as in the 2s bands of N, O and F, is left out, so its count can be short.", "Energies are from the Fermi level, and states are counted down to −12 eV. A shell may have gaps between its marks, so its centre is a mean and needn't be a level. Weight in a distant band can pull a mark far out, and the centre too.", "Densities of states are of both spins, and are converged to about 5%, except beside narrow peaks and in dips. Those at the Fermi level are averaged over about 0.1 eV, so beside a steep edge they take in its tail.", "The rest of the states lies in shells that aren't named, such as most elements' outer s, or in no orbital, as between the atoms. Most metals' empty p shells aren't projected on, so their neighbours' counts and shares take in part of that weight."], "values": {"filled_shells": {"Zr 4d": {"electrons_per_atom": 2.8, "centre_eV": -3.15, "lower_mark_eV": -6.2, "upper_mark_eV": -0.7}, "Al 3p": {"electrons_per_atom": 2.2, "centre_eV": -2.42, "lower_mark_eV": -5.8, "upper_mark_eV": -1.1}, "P 3p": {"electrons_per_atom": 3.8, "centre_eV": -3.63, "lower_mark_eV": -5.8, "upper_mark_eV": -1.5}, "N 2p": {"electrons_per_atom": 4.0, "centre_eV": -5.32, "lower_mark_eV": -6.3, "upper_mark_eV": -4.1}}, "states_at_the_fermi_level_per_eV_per_atom": 0.28, "mean_states_per_eV_per_atom_in_ranges_from_the_fermi_level": {"−1.5 to 0 eV": 0.36, "−0.3 to 0 eV": 0.21, "0 to 0.3 eV": 0.35, "0 to 1.5 eV": 0.47}, "shares_at_the_fermi_level_percent": {"Zr 4d": 77, "Al 3p": 9, "N 2p": 5, "P 3p": 3, "the rest": 6}, "states_at_the_fermi_level_per_eV_per_atom_of_its_element": {"Zr 4d": 0.44, "Al 3p": 0.22, "P 3p": 0.059, "N 2p": 0.053}}, "structure": {"cell": {"a": 3.333, "c": 13.179}, "sites": [["Zr", "2g", 0, 0, 0.3643], ["Zr", "2h", "1/3", "2/3", 0.1745], ["Al", "1a", 0, 0, 0], ["P", "1d", "1/3", "2/3", 0.5], ["N", "2i", "2/3", "1/3", 0.2674]], "relaxed_in": "r²SCAN", "starting_structure": "a calculated one from the Open Quantum Materials Database"}, "ground_state": {"method": "r²SCAN", "program": "our DFT code", "energy_above_hull_meV_per_atom": 114, "magnetic_order": "none"}, "notes_on_the_results": {"notes": ["Within 1.5 eV of the Fermi level the density of states, per eV and atom and averaged over about 0.1 eV, is highest (0.66) at −1.45 eV. It stays above half of that from −2.18 to −0.78 eV, which reaches beyond those 1.5 eV. Within 1.5 eV of the Fermi level it is lowest (0.19) at −0.20 eV."]}, "run_times": {"this_property": ["Our DFT code, r²SCAN single point with density of states (8 atoms, 432 k-points, 2,645-point k-mesh for the density of states): 77 s on 4 vCPUs (Intel Xeon)."]}}